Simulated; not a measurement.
{"formula": "YbCu3Fe4O12", "space_group": "Im-3", "property": "magnetic ground state among collinear orders", "method": {"name": "r²SCAN+U (U = 2.5 eV on Fe)", "program": "dft", "known_error": "On oxides and halides with a U in our tests, it told rightly whether a magnet has a net moment or is an antiferromagnet in 158 of 184, missed measured ordered moments by 0.3 μB on average, and gave an order to 10 of 11 that really have none."}, "notes": ["The moments are spins alone, and a site's is that within a sphere whose radius is about 0.4 of its atom's shortest bond.", "The values with spin–orbit coupling rest on a further run, with no atom moved and the spins started along c. All the others leave it out.", "The measured crystal that matches it was made under high pressure, and may be only metastable at normal pressure.", "r²SCAN binds trivalent Yb too weakly, by about 0.6 eV for each Yb atom beyond its usual error, and divalent YbCl₂ by 0.4, in our tests against measurement. It also puts Yb's filled 4f levels too high, which narrows the gap of a compound of divalent Yb or closes it. r²SCAN binds monovalent Cu in oxides too weakly against divalent Cu and the metal, by about 0.1 eV for each Cu atom in our test against measurement. So it makes Cu₂O unstable against CuO and Cu, though the real one is stable.", "The ground state's band edges weren't searched for again with spin–orbit coupling, so its gap with that may be too wide. The ground state's two gaps alone don't show whether spin–orbit coupling has inverted the bands."], "caution": "Some of these results are doubtful; see the notes after them.", "values": {"magnetic_order": "antiferromagnetic", "kind_of_order_is_decided_in_this_method": false, "net_moment_μB_per_formula_unit": 0.0, "site_moments_μB": {"Yb": [0.83, -0.83], "Fe": [3.89, -3.89]}, "with_spin_orbit": {"sizes_of_spin_moments_μB": {"Yb": 0.76, "Fe": 3.89}}, "without_it_on_the_same_k_points": {"sizes_of_spin_moments_μB": {"Yb": 0.83, "Fe": 3.89}}, "list_of_orders": [{"order": "spins opposed in all of the Fe–Fe pairs at 3.68 Å, none of the Yb–Yb pairs at 6.37 Å and half of the Fe–Yb pairs at 3.19 Å", "energy_meV_per_magnetic_atom": -140}, {"order": "spins opposed in half of the Fe–Fe pairs at 3.68 Å, none of the Yb–Yb pairs at 6.37 Å and 3/4 of the Fe–Yb pairs at 3.19 Å", "energy_meV_per_magnetic_atom": -78}, {"order": "spins opposed in half of the Fe–Fe pairs at 3.68 Å, none of the Yb–Yb pairs at 6.37 Å and 1/4 of the Fe–Yb pairs at 3.19 Å", "energy_meV_per_magnetic_atom": -76}, {"order": "parallel spins", "energy_meV_per_magnetic_atom": 0}]}, "structure": {"cell": {"a": 7.356}, "sites": [["Yb", "2a", 0, 0, 0], ["Cu", "6b", 0, 0.5, 0.5], ["Fe", "8c", 0.25, 0.25, 0.25], ["O", "24g", 0, 0.1647, 0.3084]], "relaxed_in": "r²SCAN+U (U = 2.5 eV on Fe)", "starting_structure": "a measured one from the Crystallography Open Database"}, "ground_state": {"method": "r²SCAN+U", "program": "dft", "energy_above_hull_meV_per_atom": 35}, "notes_on_the_results": {"notes": ["By their coarse meshes of k-points, the list's energies can be several meV off.", "The magnetic order is undecided, since the lowest states are too close to rank with confidence. One of them has a net moment of 1.0 μB per formula unit, and the values are for another. Fe spins are opposed in all of the Fe–Fe pairs at 3.68 Å and in none at 5.20 Å. Yb spins are opposed in all of the Yb–Yb pairs at 6.37 Å and in none at 7.36 Å. The spins form (111) layers 1.1 Å apart, two up and two down.", "This is the lowest state found from 28 collinear starts. The list's distances and energies, per Yb or Fe atom, are from rougher runs with fewer k-points, on one structure close to the final one. The order that ends lowest has all of Fe–Fe at 3.68 Å, all of Yb–Yb at 6.37 Å and half of Fe–Yb at 3.19 Å opposed. With the two compared states relaxed and with the full k-points, this state lies 143 meV per Yb or Fe atom below parallel spins. The order that is lowest in the list ends 0.1 meV per Yb or Fe atom above this one. The list leaves out further states, from −41 up.", "Parallel spins weren't found with it split alike, so the difference between the two isn't a coupling of spins alone.", "A distortion to a lower symmetry shifts atoms by up to 0.02 Å, which is averaged out in the structure that is given. Before that averaging, Yb has 12 O (6 at 2.56 and 6 at 2.59 Å).", "The electrons with a U may settle in several states, and this is the lowest that a search found in this cell.", "The ground state's Fermi level lies about 0.1 eV below a gap of about 0.8 eV, with 2 holes between them for every 40 atoms.", "The crystal comes out as a metal with its U, which suits insulators: a U favours moments, and an order of charges or orbitals that would open a gap can be missed."]}}